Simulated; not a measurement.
{"formula": "Cu3Zn(OH)6Cl2", "space_group": "P-3m1", "property": "magnetic ground state among collinear orders", "method": {"name": "r²SCAN+rVV10", "program": "dft", "known_error": "On insulators without a U in our tests, it told rightly whether a magnet has a net moment or is an antiferromagnet in 124 of 135, missed measured ordered moments by 0.4 μB on average, and gave an order to 9 of 22 that really have none. Its competing phases and elements may have used one too. Put on one zero, their energies agreed within 0.13 meV per atom in nine of ten, but about one magnetic run in fifty ended in another state."}, "notes": ["The moments are spins alone, and a site's is that within a sphere whose radius is about 0.4 of its atom's shortest bond.", "Without a U, the gap in r²SCAN+rVV10 of a compound with moments on an open d shell can be several times too narrow."], "caution": "Some of these results are doubtful; see the notes after them.", "values": {"magnetic_order": "ferromagnetic", "kind_of_order_is_decided_in_this_method": false, "net_moment_μB_per_formula_unit": 3.0, "magnetisation_T": 0.18, "site_moments_μB": {"Cu": 0.7, "O": 0.07}, "list_of_orders": [{"order": "parallel spins", "energy_meV_per_magnetic_atom": 0}, {"order": "spins opposed in none of the Cu–Cu pairs at 3.12 Å and all at 5.69 Å", "energy_meV_per_magnetic_atom": 0.1}, {"order": "spins opposed in 1/3 of the Cu–Cu pairs at 3.12 Å and none at 5.69 Å", "energy_meV_per_magnetic_atom": 0.9}, {"order": "spins opposed in 1/3 of the Cu–Cu pairs at 3.12 Å and all at 5.69 Å", "energy_meV_per_magnetic_atom": 0.9}]}, "structure": {"cell": {"a": 6.235, "c": 5.693}, "sites": [["Cu", "3e", 0.5, 0, 0], ["Zn", "1a", 0, 0, 0], ["O", "6i", 0.1769, 0.8231, 0.1566], ["H", "6i", 0.1979, 0.8021, 0.3232], ["Cl", "2d", "1/3", "2/3", 0.6292]], "relaxed_in": "r²SCAN+rVV10", "starting_structure": "a calculated one from the Open Quantum Materials Database"}, "ground_state": {"method": "r²SCAN+rVV10", "program": "dft", "energy_above_hull_meV_per_atom": 6}, "notes_on_the_results": {"notes": ["By their coarse meshes of k-points, the list's energies can be several meV off.", "The crystal lies 6 meV per atom above another structure of this formula, a measured one (COD 9013943) in space group R-3m.", "The magnetic order is undecided, since the lowest states are too close to rank with confidence. One of them has opposed spins and no net moment, and the values are for another.", "This is the lowest state found from nine collinear starts. The list's distances and energies, per Cu, are from rougher runs with fewer k-points, on the structure relaxed from parallel spins. With the full k-points, and relaxed only where that promised a gain, the best other state lies 0.1 meV per Cu higher. In the rougher runs, an opposed order at +0.9 meV per Cu has a gap in r²SCAN+rVV10 that is 0.26 eV wider than parallel spins'. The list leaves out further states, from +3.1 up."]}}